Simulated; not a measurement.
{"formula": "Sr9Cr5O18", "space_group": "Cmc2_1", "property": "orbital make-up of the electronic states", "method": {"name": "r²SCAN+U (U = 1 eV on Cr), with Löwdin's projections of the states", "program": "our DFT code", "known_error": "In our tests on eleven compounds of Cr to Ni, VASP's U, which acts on other orbitals than our DFT code's, gave the d states 1 to 9 points more of the valence edge, in one made the lowest empty state another band's, and moved the d states' centre up by up to 0.4 eV and the anion's p down by up to 0.6 in the five where those were compared, while another choice of orbitals often changes a share by 10 to 60% of itself."}, "notes": ["Our DFT code projects the states on free atoms' orbitals, made orthogonal by Löwdin's method, and our own script averages over energy, so counts and shares are approximate.", "A shell's centre is the mean energy of the middle 80% of its filled states, over all its element's atoms, and its marks are the means around their 10% and 90% points. Its count includes its share of the bonds, so a formally empty shell has one too.", "What a shell has below the lowest energy that is counted, as in the 2s bands of N, O and F, is left out, so its count can be short.", "Energies are from the valence-band top, and states are counted down to −12 eV. A shell may have gaps between its marks, so its centre is a mean and needn't be a level. Weight in a distant band can pull a mark far out, and the centre too.", "The U lowers the filled states of the shell that it acts on and raises the empty ones, so these figures depend on its size.", "The shares of the highest filled and the lowest empty state are means over any states that are degenerate with them. Those within 0.3 eV can differ, since a flatter band nearby can outweigh that state.", "The rest of the states lies in shells that aren't named, such as most elements' outer s, or in no orbital, as between the atoms. Most metals' empty p shells aren't projected on, so their neighbours' counts and shares take in part of that weight.", "The empty d shell of Sr is projected on for the shares, and not for the counts.", "The d shell of Sr is wide enough to take in part of the neighbours' states, so its weight in the filled states can be too high.", "The remaining notes are on the crystal's structure and ground state.", "In our tests on oxides, the gap in r²SCAN with a U missed measured ones by 0.5 eV on average, and was about as often too wide as too narrow.", "r²SCAN+U can choose the wrong magnetic order, or give one to a crystal that really has none."], "caution": "The crystal's structure or ground state is in some doubt; see the notes after the results.", "structure": {"cell": {"a": 30.098, "b": 5.403, "c": 10.797}, "sites": [["Sr", "4a", 0, -0.0115, 0], ["Sr", "8b", 0.0841, 0.0057, 0.247], ["Sr", "8b", 0.0845, 0.4854, 0.0003], ["Sr", "8b", 0.2033, -0.0002, 0.748], ["Sr", "8b", 0.2059, 0.4845, 0.9976], ["Cr", "4a", 0, 0.4343, 0.7811], ["Cr", "8b", 0.1443, 0.0094, 0.4977], ["Cr", "8b", 0.1536, 0.4995, 0.7478], ["O", "4a", 0, 0.1025, 0.7589], ["O", "4a", 0, 0.4773, 0.9466], ["O", "8b", 0.0525, 0.4611, 0.2274], ["O", "8b", 0.0782, 0.0057, 0.4985], ["O", "8b", 0.145, 0.2436, 0.8686], ["O", "8b", 0.1414, 0.2728, 0.6288], ["O", "8b", 0.1412, 0.2745, 0.3671], ["O", "8b", 0.1461, 0.2444, 0.1263], ["O", "8b", 0.2117, 0.0292, 0.497], ["O", "8b", 0.2129, 0.4987, 0.7483]], "relaxed_in": "r²SCAN+U (U = 1 eV on Cr)", "starting_structure": "a calculated one from the Materials Project"}, "values": {"filled_shells": {"Cr 3d": {"electrons_per_atom": 4.0, "centre_eV": -3.31, "lower_mark_eV": -5.5, "upper_mark_eV": -0.4}, "O 2p": {"electrons_per_atom": 5.1, "centre_eV": -3.32, "lower_mark_eV": -5.2, "upper_mark_eV": -1.5}}, "shares_within_0.3_eV_of_the_valence_band_top_percent": {"Cr 3d": 50, "O 2p": 43, "Sr 4d": 4, "the rest": 4}, "shares_within_0.3_eV_of_the_conduction_band_bottom_percent": {"Cr 3d": 62, "O 2p": 31, "Sr 4d": 3, "the rest": 4}, "shares_of_the_highest_filled_state_percent": {"Cr 3d": 49, "O 2p": 44, "Sr 4d": 4, "the rest": 3}, "shares_of_the_lowest_empty_state_percent": {"Cr 3d": 63, "O 2p": 29, "Sr 4d": 5, "the rest": 3}}, "ground_state": {"method": "r²SCAN+U", "program": "our DFT code", "energy_above_hull_meV_per_atom": 0, "magnetic_order": "ferrimagnetic", "kind_of_order_is_decided_in_this_method": false}, "notes_on_the_results": {"notes": ["The remaining notes are on the crystal's structure and ground state.", "The magnetic order is undecided, since the lowest states are too close to rank with confidence.", "The electrons with a U may settle in several states, and this is the lowest that a search found in this cell."]}, "run_times": {"this_property": ["Our DFT code, r²SCAN+U single point with density of states, 2 runs (64 atoms, 108 k-points, 726-point k-mesh for the density of states, spin-polarised): 64 to 65 min each on 16 vCPUs (Intel Xeon).", "Of these, the runs added for the analysis of the shells (methods run: r²SCAN+U) used 17 vCPU-hours.", "Of these, the runs added for the analysis of the band edges (methods run: r²SCAN+U) used 17 vCPU-hours.", "A calculation may also rest on runs that weren't added for it."]}}